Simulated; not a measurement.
{"formula": "CaIn2F8", "space_group": "C2/m", "property": "effective masses", "method": {"name": "r²SCAN without spin–orbit coupling or phonons, as the bare bands' conductivity masses, averaged over each edge's carriers at 300 K", "program": "The DFT code and BoltzTraP2 26.3.1", "known_error": "We have no test on bands as narrow as its holes', whose masses depend strongly on the functional, and whose real carriers often hop as small polarons, while in our tests the electrons' masses of 12 semiconductors were 8% off HSE06's."}, "notes": ["A carrier's mass is the harmonic mean over directions.", "The distance to the next band is the least at one k-point, among the states within 0.1 eV of the edge.", "Coordinates of k are in the reciprocal axes of the conventional cell.", "The remaining notes are on the crystal's structure and ground state.", "The gap of a halide in r²SCAN is typically 25 to 35% too narrow, by our tests."], "structure": {"cell": {"a": 6.583, "b": 9.733, "c": 4.075, "beta": 102.3}, "sites": [["Ca", "2a", 0, 0, 0], ["In", "4h", 0, 0.3213, 0.5], ["F", "4g", 0, 0.2434, 0], ["F", "4i", 0.3771, 0, 0.202], ["F", "8j", 0.1911, 0.1337, 0.5791]], "relaxed_in": "r²SCAN", "starting_structure": "a calculated one from the Alexandria database"}, "values": {"electron_mass_mₑ": 0.49, "electron_masses_by_direction_mₑ": {"at 4° from [10−1]": 0.45, "along b": 0.5, "at 23° from [101]": 0.53}, "electron_density_of_states_mass_mₑ": 0.48, "effective_density_of_conduction_states_at_300_K_per_cm3": 8.4e+18, "conduction_bottom_at": "Γ", "distance_to_the_next_conduction_band_eV": 2.91, "hole_mass_mₑ": 5.1, "hole_masses_by_direction_mₑ": {"at 17° from [10−1]": 1.9, "at 10° from [101]": 27, "along b": 33}, "hole_density_of_states_mass_mₑ": 11, "effective_density_of_valence_states_at_300_K_per_cm3": 8.9e+20, "valence_top_at": "zone-boundary point k = (0, 1, 0.5)", "distance_to_the_next_valence_band_eV": 0.02}, "ground_state": {"method": "r²SCAN", "program": "dft", "energy_above_hull_meV_per_atom": 31, "magnetic_order": "none"}, "run_times": {"this_property": ["r²SCAN single point with band energies (11 atoms, 80 k-points, bands at 128 k-points): 12 s on 4 vCPUs (AMD EPYC).", "r²SCAN single point with band energies, 4 runs (11 atoms, 80 k-points): from 7 s (bands at 259 k-points) to 9 s (bands at 320 k-points) on 16 vCPUs (AMD EPYC), summing to 32 s.", "BoltzTraP2, band interpolation and Boltzmann transport (11 atoms, 6 bands, 642 irreducible k-points): 12 s on 4 vCPUs (AMD EPYC).", "Together these used 10 vCPU-minutes."]}}